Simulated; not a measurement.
{"title": "On HfF₄(-111), one Hf atom takes 3 C₂H₅ in exchange for the surface's halide", "sort": "ligand exchange", "process": "A model of a step in thermal atomic layer etching. Materials and reagents are varied systematically, so this pair needn't be a known or workable etch.", "surface": "HfF₄(-111). The reacting atom is one of the top Hf atoms, chosen for its low coordination. It starts with 6 F as neighbours, of which 2 F are terminal.", "notation": "Each energy is that of its equation's right side less the left, so it's negative where energy is released. What isn't in square brackets is a gas.", "series": [{"series": "On fluorides and fluorinated surfaces, a metal atom takes 3 C₂H₅ in exchange for the surface's halide", "what_changes": "the surface", "here": "HfF₄(-111)"}, {"series": "On surfaces of HfF₄, a metal atom takes 3 C₂H₅ in exchange for the surface's halide", "what_changes": "the face or the site", "here": "HfF₄(-111)"}, {"series": "On HfF₄(-111), one Hf atom takes 3 of an anionic ligand in exchange for the surface's halide", "what_changes": "the ligand", "here": "C₂H₅"}, {"series": "On HfF₄(-111), one Hf atom takes one C₂H₅ after another", "what_changes": "their number", "here": 3}], "method": {"slab": "The slab was cut from the crystal, at r²SCAN+rVV10's lattice, as a stoichiometric and nonpolar one whose ending the learned potential PET-MAD chose. Both its sides were relaxed in r²SCAN+rVV10 before its lowest atoms were held. For this record DFT relaxed all but the 69 held atoms of the slab's 195 (Hf₃₉F₁₅₆), in a periodic cell of 12.51 by 15.25 Å at 111° (1.78 nm²) that is 35 Å high.", "dft": "Plane-wave PAW DFT in our DFT code, with a cutoff of 570 eV (around which the plane waves fade out), the Γ point alone, Gaussian smearing of 0.02 eV and a dipole correction. Each gas is one molecule in a box, at the same cutoff. Structures were converged on r²SCAN+rVV10's own forces, to 0.03 eV/Å unless a doubt says otherwise, by our optimiser, in which a learned potential only chooses the next point. Each energy is then a single point with a search for lower electronic states, magnetic ones included. The values in HSE06-D3(BJ), rev-vdW-DF2, RPBE and ωB97M-V are such single points on r²SCAN+rVV10's structures, and not those methods' own minima or saddles. RPBE has no dispersion term, so can put a state that dispersion binds, as it does a large adsorbed molecule, far too high.", "search": "Each changed surface was searched with the potential PET-MAD-S 1.6, learned from r²SCAN without spin, with D3(BJ) added, in 432 to 480 relaxations from random starts, short hot dynamics, ligands placed anew and hops of anions. Only forms in which every ligand is whole and bonded to the reacting atom, and no other metal atom has moved by over 1.6 Å, were counted. Those counts include a deeper search, from new starts and with more moves of anions, for the surface with 2 C₂H₅ on its Hf atom and 2 F fewer, the surface with 3 C₂H₅ on its Hf atom and 3 F fewer and the surface without its Hf atom and 4 F. The vacancy was also searched without the limit on moves, which gained 0.1 eV at most. More starts were then made from these states' forms and their relatives' (with other ligands, or more or fewer, on this slab or a like one), and most were first relaxed and ranked with a second learned potential. Such a start led DFT to the given form of [the surface with 3 C₂H₅ on its Hf atom and 3 F fewer]. This record's counts and times leave out that ranking, and the starts that weren't kept. Molecules' shapes and spins were searched with the learned potential OrbMol-v2. DFT relaxed the lowest one or few of each, and its own lowest is given. A lower form may exist.", "crystal": "The bulk crystal is HfF₄ in the space group C2/c, relaxed in r²SCAN+rVV10, with a 3×3×4 mesh of k-points."}, "known_errors": ["This sort missed our check against the temperatures at which chlorosilanes and TiCl₄ begin to etch fluoride powders, which tests only an order. Over 17 cases, the energy of an atom's whole removal from one flat face in r²SCAN+rVV10 put 28 of 38 like pairs (74%) in the measured order, where the mark was 75% and chance gives 50%. Those cases rest on seven slabs, and no other ligand or sort of surface was tested.", "A search with twice the effort and another seed led DFT to a form of one of the changed surfaces over 0.1 eV lower in 11 of 46 repeated cases (by up to 1.33 eV). Those repeats were made without any deeper search. On halides, slabs with 1.5 to 2.1 times the atoms changed 12 cases' energies by 0.076 eV on average (2.1% of their mean size), and by at most 0.22. VASP, on the same structures and where it found the same total moments, changed 26 cases' energies by 0.035 eV on average (1.3% of their mean size), and by at most 0.18. A finer k-mesh changed 24 cases' energies by 0.007 eV on average (0.2% of their mean size), and by at most 0.08.", "With two or more ligands on the atom, one search alone can miss a far lower form. ", "Molecules and crystals passed our check of the changes between like cases, against measured or tabulated enthalpies, which include the vibrations that these energies lack. r²SCAN+rVV10's mean errors, with their shares of the enthalpies' mean size, were 0.17 eV (5%) for 19 sublimations of halides, 0.10 eV (9%) for 13 gaseous dimers and adducts, 0.31 eV (33%) for 9 gas reactions that each exchange two to four F for Cl (half of it from InF₃ alone) and 0.33 eV (35%) for 4 reactions that form gaseous acetylacetonates. In the first two groups its values mostly lie above the enthalpies. On r²SCAN+rVV10's structures the four shares were 4, 8, 50 and 52% in HSE06-D3(BJ); 11, 10, 39 and 46% in rev-vdW-DF2; 43, 42, 41 and 53% in RPBE; 4, 5, 35 and 24% in ωB97M-V.", "Energies are electronic ones, extrapolated to no smearing, with no zero-point, thermal or entropy terms and no spin–orbit coupling. They hold for this slab and coverage, and the slab's size wasn't varied for this case.", "These are differences between minima. No barrier was calculated, nor any decomposition of the ligands, and each gas is the one written molecule, though some would condense or form larger ones."], "values": [{"quantity": "energy to take up the last ligand from its acid", "definition": "[the surface with 2 C₂H₅ on its Hf atom and 2 F fewer] + C₂H₆ → [the surface with 3 C₂H₅ on its Hf atom and 3 F fewer] + HF", "eV": {"r²SCAN+rVV10": 3.01, "HSE06-D3(BJ)": 2.83, "rev-vdW-DF2": 2.89, "RPBE": 3.12, "ωB97M-V": 3.0}, "agreement": "The 4 methods with dispersion agree on the sign, and span 0.18 eV, or 6% of r²SCAN+rVV10's value. RPBE, without dispersion, has the same sign as r²SCAN+rVV10."}, {"quantity": "energy for the atom to leave with its ligands", "definition": "[the surface with 3 C₂H₅ on its Hf atom and 3 F fewer] → [the surface without its Hf atom and 4 F] + HfF(C₂H₅)₃", "eV": {"r²SCAN+rVV10": 2.61, "HSE06-D3(BJ)": 2.55, "rev-vdW-DF2": 2.0, "RPBE": 0.12, "ωB97M-V": 2.61}, "agreement": "The 4 methods with dispersion agree on the sign, and span 0.61 eV, or 23% of r²SCAN+rVV10's value. RPBE, without dispersion, has the same sign as r²SCAN+rVV10."}, {"quantity": "energy for the atom to leave as its plain halide", "definition": "[the starting surface] → [the surface without its Hf atom and 4 F] + HfF₄", "eV": {"r²SCAN+rVV10": 2.96, "HSE06-D3(BJ)": 2.79, "rev-vdW-DF2": 2.35, "RPBE": 1.16, "ωB97M-V": 2.95}, "agreement": "The 4 methods with dispersion agree on the sign, and span 0.61 eV, or 21% of r²SCAN+rVV10's value. RPBE, without dispersion, has the same sign as r²SCAN+rVV10."}, {"quantity": "energy of the whole removal from this site", "definition": "[the starting surface] + 3 C₂H₆ → [the surface without its Hf atom and 4 F] + HfF(C₂H₅)₃ + 3 HF", "eV": {"r²SCAN+rVV10": 10.43, "HSE06-D3(BJ)": 9.93, "rev-vdW-DF2": 9.63, "RPBE": 8.64, "ωB97M-V": 10.27}, "agreement": "The 4 methods with dispersion agree on the sign, and span 0.80 eV, or 8% of r²SCAN+rVV10's value. RPBE, without dispersion, has the same sign as r²SCAN+rVV10."}, {"quantity": "energy of the whole removal from the bulk crystal", "definition": "[one Hf atom's share of the bulk crystal] + 3 C₂H₆ → HfF(C₂H₅)₃ + 3 HF", "eV": {"r²SCAN+rVV10": 10.2, "HSE06-D3(BJ)": 9.52, "rev-vdW-DF2": 9.26, "RPBE": 7.96, "ωB97M-V": 10.09}, "agreement": "The 4 methods with dispersion agree on the sign, and span 0.94 eV, or 9% of r²SCAN+rVV10's value. RPBE, without dispersion, has the same sign as r²SCAN+rVV10."}, {"quantity": "energy to take up the last ligand from another reagent", "definition": "[the surface with 2 C₂H₅ on its Hf atom and 2 F fewer] + Zn(C₂H₅)₂ → [the surface with 3 C₂H₅ on its Hf atom and 3 F fewer] + ZnF(C₂H₅)", "eV": {"r²SCAN+rVV10": 1.69, "HSE06-D3(BJ)": 1.61, "rev-vdW-DF2": 1.62, "RPBE": 1.84, "ωB97M-V": 1.74}, "agreement": "The 4 methods with dispersion agree on the sign, and span 0.13 eV, or 8% of r²SCAN+rVV10's value. RPBE, without dispersion, has the same sign as r²SCAN+rVV10."}, {"quantity": "energy of the whole removal from this site by that reagent", "definition": "[the starting surface] + 3 Zn(C₂H₅)₂ → [the surface without its Hf atom and 4 F] + HfF(C₂H₅)₃ + 3 ZnF(C₂H₅)", "eV": {"r²SCAN+rVV10": 6.47, "HSE06-D3(BJ)": 6.28, "rev-vdW-DF2": 5.83, "RPBE": 4.79, "ωB97M-V": 6.48}, "agreement": "The 4 methods with dispersion agree on the sign, and span 0.65 eV, or 10% of r²SCAN+rVV10's value. RPBE, without dispersion, has the same sign as r²SCAN+rVV10."}], "notes": ["In the search for the surface with 2 C₂H₅ on its Hf atom and 2 F fewer, the learned potential met a form 2.61 eV below its own lowest, in which a ligand broke up or bonded to another atom than a metal's, and which DFT didn't calculate. That potential is unreliable where electrons pass to such a metal: it put a hydride on ZrF₄ 2.2 eV lower with its H moved to an F, which in r²SCAN+rVV10 is 2.7 eV higher.", "With 2 C₂H₅, a form with a ligand on a neighbouring atom may lie lower.", "In the search for the surface with 3 C₂H₅ on its Hf atom and 3 F fewer, the learned potential met a form 2.35 eV below the given one, in which a ligand broke up or bonded to another atom than a metal's, and which DFT didn't calculate. That potential is unreliable where electrons pass to such a metal: it put a hydride on ZrF₄ 2.2 eV lower with its H moved to an F, which in r²SCAN+rVV10 is 2.7 eV higher.", "With 3 C₂H₅, a form with a ligand on a neighbouring atom may lie lower."], "states": {"about": "All of these are r²SCAN+rVV10's, unless a key names another method. An atom's number is its place in the cell, and a bonded neighbour is any atom within about 1.3 times the sum of the covalent radii. A slab's gap and edges are those of the whole thin slab at its k-points, surface states and underside included, so they aren't the material's own. Where a molecule has no bound empty level, its LUMO is a state of its box. The dipole is the whole cell's, and is positive where its positive end is on top. Numbers differ from state to state. Positions are those of the reacting atom, its ligands and their bonded neighbours, or of the atoms around a vacancy, with the vacuum along +z.", "each": [{"state": "the starting surface", "formula": "Hf₃₉F₁₅₆", "bonded_neighbours_Å": {"Hf13": "F174 1.88, F175 1.88, F153 2.07, F76 2.08, F77 2.09, F82 2.13"}, "bonds_that_tie_it_to_the_surface_Å": {"Hf13": [2.07, 2.08, 2.09, 2.13]}, "bader_charges_e": {"Hf13": 2.89}, "gap_eV": {"r²SCAN+rVV10": 6.02, "HSE06-D3(BJ)": 7.61}, "band_edges_from_the_vacuum_eV": {"r²SCAN+rVV10": {"highest_filled": -10.51, "lowest_empty": -4.49}, "HSE06-D3(BJ)": {"highest_filled": -11.7, "lowest_empty": -4.09}}, "dipole_e_Å": -0.11, "positions_Å": "Hf13 6.33 10.29 19.48; F76 5.63 12.05 18.63; F77 7.32 10.35 17.64; F82 4.81 9.64 18.13; F153 6.89 8.31 19.21; F174 7.81 11.00 20.38; F175 5.08 10.06 20.86"}, {"state": "the surface with 2 C₂H₅ on its Hf atom and 2 F fewer", "formula": "Hf₃₉C₄H₁₀F₁₅₄", "other_starts_relaxed_by_dft_lie_higher_by_eV": [0.02, 0.67, 0.7], "bonded_neighbours_Å": {"Hf13": "F153 2.07, F76 2.09, F77 2.11, F82 2.23, C194 2.17, C201 2.18"}, "bonds_that_tie_it_to_the_surface_Å": {"Hf13": [2.07, 2.09, 2.11, 2.23]}, "ligands'_bonds_to_metal_atoms_Å": ["C₂H₅: C194–Hf13 2.17", "C₂H₅: C201–Hf13 2.18"], "rise_from_its_starting_place_Å": 0.02, "bader_charges_e": {"Hf13": 2.6, "C194": -0.49, "C201": -0.52, "sum over the ligands": -0.98}, "gap_eV": {"r²SCAN+rVV10": 2.59, "HSE06-D3(BJ)": 3.64}, "dipole_e_Å": 0.3}, {"state": "the surface with 3 C₂H₅ on its Hf atom and 3 F fewer", "formula": "Hf₃₉C₆H₁₅F₁₅₃", "other_starts_relaxed_by_dft_lie_higher_by_eV": [0.19, 0.26, 0.3], "bonded_neighbours_Å": {"Hf13": "F76 2.07, F77 2.15, F82 2.33, C193 2.18, C200 2.18, C207 2.38, C208 2.77, H209 2.24"}, "bonds_that_tie_it_to_the_surface_Å": {"Hf13": [2.07, 2.15, 2.33]}, "ligands'_bonds_to_metal_atoms_Å": ["C₂H₅: C193–Hf13 2.18", "C₂H₅: C200–Hf13 2.18", "C₂H₅: C207–Hf13 2.38, C207–Hf36 2.32"], "rise_from_its_starting_place_Å": 0.14, "bader_charges_e": {"Hf13": 2.5, "C193": -0.5, "C200": -0.5, "C207": -0.57, "sum over the ligands": -1.46}, "gap_eV": {"r²SCAN+rVV10": 2.66, "HSE06-D3(BJ)": 3.72}, "band_edges_from_the_vacuum_eV": {"r²SCAN+rVV10": {"highest_filled": -6.5, "lowest_empty": -3.84}, "HSE06-D3(BJ)": {"highest_filled": -7.15, "lowest_empty": -3.43}}, "dipole_e_Å": 0.52, "positions_Å": "Hf13 6.41 10.59 19.62; Hf36 7.31 6.43 18.08; F76 5.56 12.19 18.63; F77 7.29 10.60 17.65; F82 4.86 9.75 18.08; C193 4.81 10.34 21.07; C194 3.98 9.05 21.21; H195 4.13 11.19 20.87; H196 5.28 10.60 22.04; H197 3.50 8.79 20.27; H198 3.18 9.15 21.95; H199 4.60 8.21 21.51; C200 8.01 11.80 20.45; C201 8.02 12.28 21.90; H202 8.94 11.24 20.22; H203 8.04 12.68 19.78; H204 7.12 12.85 22.14; H205 8.06 11.44 22.61; H206 8.88 12.93 22.12; C207 7.00 8.29 19.43; C208 7.79 8.45 20.71; H209 7.35 8.85 18.56; H210 5.91 8.24 19.54; H211 7.59 9.39 21.28; H212 8.86 8.46 20.52; H213 7.55 7.65 21.40"}, {"state": "C₂H₆", "formula": "C₂H₆", "bonded_neighbours_Å": {"H1": "C2 1.09"}, "bader_charges_e": {"H1": -0.02, "C2": 0.06}}, {"state": "HF", "formula": "HF", "bonded_neighbours_Å": {"H1": "F2 0.92"}, "bader_charges_e": {"H1": 0.72, "F2": -0.72}}, {"state": "the surface without its Hf atom and 4 F", "formula": "Hf₃₈F₁₅₂", "other_starts_relaxed_by_dft_lie_higher_by_eV": [0.0, 0.03, 0.03, 0.12], "bonded_neighbours_Å": {"F170": "Hf32 2.03, Hf9 2.42", "F75": "Hf35 2.17, Hf11 2.18", "Hf9": "8 F at 1.87 to 2.57", "Hf35": "F174 1.87, F149 2.04, F161 2.04, F155 2.13, F139 2.15, F75 2.17, F152 2.21", "Hf32": "F170 2.03, F152 2.04, F79 2.04, F80 2.07, F73 2.10, F154 2.11, F142 2.14", "F149": "Hf35 2.04, Hf20 2.21", "Hf20": "8 F at 1.90 to 2.27"}, "gap_eV": {"r²SCAN+rVV10": 6.05, "HSE06-D3(BJ)": 7.62}, "dipole_e_Å": 0.03, "positions_Å": "Hf9 4.80 12.93 17.19; Hf20 10.87 8.55 17.15; Hf32 4.08 8.89 16.50; Hf35 7.25 6.85 17.81; F75 7.18 8.93 17.17; F149 9.14 7.55 18.10; F170 4.79 10.53 17.47"}, {"state": "HfF(C₂H₅)₃", "formula": "HfC₆H₁₅F", "other_starts_relaxed_by_dft_lie_higher_by_eV": [0.0], "bonded_neighbours_Å": {"Hf1": "F2 1.90, C17 2.18, C3 2.20, C10 2.20, C18 2.83"}, "bader_charges_e": {"Hf1": 2.33, "F2": -0.72, "C3": -0.47, "C10": -0.47, "C17": -0.46}, "homo_lumo_gap_eV": {"r²SCAN+rVV10": 4.73, "HSE06-D3(BJ)": 5.68}, "positions_Å": "Hf1 7.96 7.98 8.67; F2 7.01 6.38 8.32; C3 7.67 8.47 10.79; C4 7.82 7.22 11.67; H5 6.69 8.94 10.96; H6 8.41 9.23 11.08; H7 7.06 6.48 11.44; H8 7.75 7.44 12.74; H9 8.79 6.73 11.51; C10 10.11 7.64 8.33; C11 10.65 8.17 6.99; H12 10.66 8.10 9.17; H13 10.30 6.56 8.41; H14 10.53 9.25 6.90; H15 11.71 7.96 6.86; H16 10.13 7.72 6.14; C17 7.36 9.68 7.44; C18 8.15 10.76 8.21; H19 6.30 9.95 7.35; H20 7.76 9.56 6.43; H21 9.10 10.39 8.62; H22 7.58 11.14 9.06; H23 8.42 11.61 7.59"}, {"state": "HfF₄", "formula": "HfF₄", "bonded_neighbours_Å": {"Hf1": "F5 1.89, F2 1.89, F4 1.89, F3 1.89"}, "bader_charges_e": {"Hf1": 2.78, "F5": -0.69}}, {"state": "Zn(C₂H₅)₂", "formula": "ZnC₄H₁₀", "bonded_neighbours_Å": {"Zn1": "C2 1.93, C9 1.93"}, "bader_charges_e": {"Zn1": 0.78, "C9": -0.31}}, {"state": "ZnF(C₂H₅)", "formula": "ZnC₂H₅F", "bonded_neighbours_Å": {"Zn1": "F2 1.74, C3 1.90"}, "bader_charges_e": {"Zn1": 0.99, "F2": -0.72, "C3": -0.27}}]}, "run_times": ["r²SCAN+rVV10 relaxation in our DFT code, with the learned potential PET-MAD choosing the steps, 19 runs (190 to 213 atoms): 114 to 1,067 s each on 16 vCPUs (AMD EPYC, AMD EPYC 9755, Intel Xeon, Intel Xeon 6975P-C).", "r²SCAN+rVV10 single point in our DFT code, with a search for lower electronic states, 19 runs (190 to 213 atoms): 252 to 1,225 s each on 16 vCPUs (AMD EPYC, AMD EPYC 9755, Intel Xeon, Intel Xeon 6975P-C).", "search for low forms with the learned potential PET-MAD and D3(BJ), 10 runs (190 to 213 atoms): 3,555 to 8,924 s each on 16 vCPUs (AMD EPYC, Intel Xeon).", "rev-vdW-DF2 single point in our DFT code, with a search for lower electronic states, 5 runs (190 to 213 atoms): 109 to 357 s each on 16 vCPUs (AMD EPYC, AMD EPYC 9755, Intel Xeon).", "RPBE single point in our DFT code, with a search for lower electronic states, 5 runs (190 to 213 atoms): 140 to 354 s each on 16 vCPUs (AMD EPYC 9755, Intel Xeon).", "HSE06-D3(BJ) single point in our DFT code, with a search for lower electronic states (195 atoms): 31 s on one H200.", "ωB97M-V single point in our DFT code, with a search for lower electronic states (195 atoms): 111 s on one H200.", "HSE06-D3(BJ) single point in our DFT code, with a search for lower electronic states, 4 runs (190 to 213 atoms): 33 to 47 s each on one H100.", "ωB97M-V single point in our DFT code, with a search for lower electronic states, 4 runs (190 to 213 atoms): 108 to 163 s each on one H100.", "search for a molecule's low forms with the learned potential OrbMol-v2, 6 runs (2 to 23 atoms): 11 to 92 s each on 8 vCPUs (AMD EPYC, Intel Xeon).", "r²SCAN+rVV10 relaxation of a molecule in our DFT code, with the learned potential OrbMol-v2 choosing the steps, 7 runs (2 to 23 atoms): 12 to 111 s each on 16 vCPUs (AMD EPYC).", "r²SCAN+rVV10 single point of a molecule in our DFT code, with a search for lower electronic states, 5 runs (2 to 15 atoms): 32 to 57 s each on 8 vCPUs (AMD EPYC).", "rev-vdW-DF2 single point of a molecule in our DFT code, with a search for lower electronic states, 5 runs (2 to 15 atoms): 18 to 36 s each on 8 vCPUs (AMD EPYC).", "RPBE single point of a molecule in our DFT code, with a search for lower electronic states, 5 runs (2 to 15 atoms): 9 to 18 s each on 8 vCPUs (AMD EPYC).", "HSE06-D3(BJ) single point of a molecule in our DFT code, with a search for lower electronic states, 2 runs (2 to 8 atoms): 19 to 24 s each on 8 vCPUs (AMD EPYC).", "ωB97M-V single point of a molecule in our DFT code, with a search for lower electronic states, 2 runs (2 to 8 atoms): 65 to 66 s each on 8 vCPUs (AMD EPYC).", "r²SCAN+rVV10 single point of a molecule in our DFT code, with a search for lower electronic states, 2 runs (23 atoms): 56 to 113 s each on 16 vCPUs (AMD EPYC, Intel Xeon).", "rev-vdW-DF2 single point of a molecule in our DFT code, with a search for lower electronic states (23 atoms): 48 s on 16 vCPUs (Intel Xeon).", "RPBE single point of a molecule in our DFT code, with a search for lower electronic states (23 atoms): 20 s on 16 vCPUs (AMD EPYC).", "HSE06-D3(BJ) single point of a molecule in our DFT code, with a search for lower electronic states, 4 runs (5 to 23 atoms): 10 to 14 s each on one H200.", "ωB97M-V single point of a molecule in our DFT code, with a search for lower electronic states, 3 runs (9 to 23 atoms): 15 to 25 s each on one H200.", "ωB97M-V single point of a molecule in our DFT code, with a search for lower electronic states (5 atoms): 17 s on one H100.", "r²SCAN+rVV10 single point of the bulk crystal in our DFT code, with a search for lower electronic states (30 atoms): 32 s on 16 vCPUs (AMD EPYC).", "rev-vdW-DF2 single point of the bulk crystal in our DFT code, with a search for lower electronic states (30 atoms): 13 s on 16 vCPUs (AMD EPYC).", "RPBE single point of the bulk crystal in our DFT code, with a search for lower electronic states (30 atoms): 12 s on 16 vCPUs (AMD EPYC).", "HSE06-D3(BJ) single point of the bulk crystal in our DFT code, with a search for lower electronic states (30 atoms): 26 s on one H200.", "ωB97M-V single point of the bulk crystal in our DFT code, with a search for lower electronic states (30 atoms): 43 s on one H200."]}